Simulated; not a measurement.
{"series": "Loss of NH3 from M(CO)5(NH3) as a neutral molecule, in the gas", "what_changes": "the central atom, M", "about": "These values are gathered from the members' own records, and the series may have further members that aren't given here. A pair of members is compared in the methods that have both. The methods disagree on it if two put it in opposite orders, each by more than any stated margin, and it's otherwise too close to tell if one is within that margin. Signs are counted likewise. A percentage is null where the mean size is within the margin. Agreement between methods doesn't show that they're right.", "quantities": [{"quantity": "the reaction's enthalpy at 298 K, in kJ/mol", "methods_and_checks": ["Single points, in Gaussian bases, on PBE0-D3(BJ) structures, with shared vibrational and spin–orbit terms. CCSD(T) is in a triple-zeta basis, with MP2's correction to quadruple zeta. A member may never have been made. The check that follows covers only the members that are marked as within it. On 25 measured binding enthalpies of neutral ligands (mostly CO on transition metals, and amines and ethers on group 13), ωB97M-V is off by a mean of 13 kJ/mol (12%), and misses the marks that were set beforehand."], "members": [{"member": "Cr(CO)5(NH3)", "note": "It's within the check. The DFT code warned of Cr(CO)5(NH3) in CCSD(T) (failed full ci check), so that method's value is less sure.", "ωB97M-V": 112.0, "PBE0-D3(BJ)": 120.7, "r²SCAN-D4": 124.5, "ωB97M(2)": 133.0, "CCSD(T)": 125.6}, {"member": "W(CO)5(NH3)", "note": "It's within the check.", "ωB97M-V": 134.4, "PBE0-D3(BJ)": 138.4, "r²SCAN-D4": 138.0, "ωB97M(2)": 142.5, "CCSD(T)": 137.3}], "agreement": {"margin": 4.0, "all methods": {"on_each_member's_sign": {"agree": 2, "disagree": 0}, "on_each_pair's_order": {"agree": 1, "disagree": 0}}, "PBE0-D3(BJ) against ωB97M-V": {"on_each_member's_sign": {"agree": 2, "disagree": 0}, "on_each_pair's_order": {"agree": 1, "disagree": 0}, "mean_difference": 6.35, "mean_absolute_difference_as_percent_of_the_mean_size": 5.2, "mean_absolute_difference_in_changes_between_members_as_percent_of_their_mean_size": 21.0}, "r²SCAN-D4 against ωB97M-V": {"on_each_member's_sign": {"agree": 2, "disagree": 0}, "on_each_pair's_order": {"agree": 1, "disagree": 0}, "mean_difference": 8.05, "mean_absolute_difference_as_percent_of_the_mean_size": 6.5, "mean_absolute_difference_in_changes_between_members_as_percent_of_their_mean_size": 39.7}, "ωB97M(2) against ωB97M-V": {"on_each_member's_sign": {"agree": 2, "disagree": 0}, "on_each_pair's_order": {"agree": 1, "disagree": 0}, "mean_difference": 14.5, "mean_absolute_difference_as_percent_of_the_mean_size": 11.8, "mean_absolute_difference_in_changes_between_members_as_percent_of_their_mean_size": 57.6}, "CCSD(T) against ωB97M-V": {"on_each_member's_sign": {"agree": 2, "disagree": 0}, "on_each_pair's_order": {"agree": 1, "disagree": 0}, "mean_difference": 8.25, "mean_absolute_difference_as_percent_of_the_mean_size": 6.7, "mean_absolute_difference_in_changes_between_members_as_percent_of_their_mean_size": 47.8}}}, {"quantity": "the length of the bond that breaks, in Å", "methods_and_checks": ["Relaxed in PBE0-D3(BJ), in the DFT code. On 33 measured gas-phase bond lengths, PBE0-D3(BJ) is off by a mean of 0.009 Å (0.5%), and passes the marks that were set beforehand."], "members": [{"member": "Cr(CO)5(NH3)", "PBE0-D3(BJ)": 2.197}, {"member": "W(CO)5(NH3)", "PBE0-D3(BJ)": 2.329}]}]}